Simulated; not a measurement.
{"fragment": "Hf(CH3O)(MeCp)2(CH2)", "formula": "HfC14H19O", "abbreviations": {"MeCp": "methylcyclopentadienyl, C6H7"}, "face": "HfN(100)", "about": "Part of a network of reactions for the thermal atomic layer deposition of HfN on itself. The slab was cut from the crystal at rev-vdW-DF2's lattice (a = 4.529 Å), and is 6.9 Å thick, with its lowest 50% of atoms held and Hf and N outermost. In rev-vdW-DF2 it had the lowest surface energy of 6 endings with the film's own formula, of 6 low-index faces that aren't polar, each in its smallest cell. In rev-vdW-DF2's tests of this slab with Cl, CO and an adatom, a finer k-mesh than the energies' moved an energy of adsorption by up to 0.02 eV (1.1%), a wider cell (where the site was the same) by 0.01 eV (0.6%), and more held layers by 0.07 eV (3.0%), where the percentages are of those energies' mean size. Its low work function can bring the program's warning of density in the vacuum, but 7.5 Å more vacuum moved the energies of NH₃, NH₂ and Br by at most 0.001 eV (0.1% of their binding). Vibrations are taken on a rigid slab, so by the reduced mass the stretch of a bond to one of its N, other than H's, can be a quarter or more too low.", "method": "Plane-wave PAW DFT. rev-vdW-DF2 made the structures and vibrations, from starts that learned potentials proposed, and r²SCAN+rVV10, optB88-vdW and RPBE are single points on those structures. optB88-vdW is close kin to rev-vdW-DF2, so their agreement shows little, and RPBE has no dispersion, so it binds large fragments too weakly. A star marks what is adsorbed. Each fragment is alone in its cell on a clean face, where a film that grows is crowded and rough. Energies are electronic, with no zero-point energy unless they say so. The slab is Hf60N60, with its lowest 60 atoms held, in a cell of 1.54 nm² by 27.5 Å, with a dipole correction. Its k-mesh is 2×2 shifted for structures and 3×3 shifted for energies, which are extrapolated from a Gaussian smearing of 0.2 eV. Each energy had a search for lower electronic states. rev-vdW-DF2's also tested for a magnet, and the other methods have spin only where it found one. Free molecules and solids were relaxed in rev-vdW-DF2 too, in cells and meshes of their own, and each method has one cutoff for them and the slab. Atoms count as bonded within 1.22 times the sum of their covalent radii plus 0.1 Å, and hollows of different stacking aren't told apart. Wavenumbers are with the slab held still, so by the reduced mass the stretch of a bond to one of its atoms is too low, by up to about half where that atom is much the lighter.", "search": "The learned potential PET-MAD relaxed 112 starts, which were made by docking it at random sites. It then tried 96 changes to the lowest. Another learned potential relaxed 144 more starts. DFT relaxed 4 of the proposed structures.", "known_errors": ["Against 9 binding energies of H, O and small molecules on Ru, Rh and Ir, derived from measurements, the mean absolute error was 0.33 eV (29% of the mean size) in rev-vdW-DF2, 0.49 (43%) in r²SCAN+rVV10, 0.33 (29%) in optB88-vdW and 0.29 (25%) in RPBE. In rev-vdW-DF2, all of them were too strong. RPBE's error is mostly that of NH₃ and two alkanes, which it binds too weakly or not at all. In rev-vdW-DF2, 7 differences between them of over 0.2 eV (0.61 on average) were 25% off, and 100% had the right sign. So rev-vdW-DF2 missed our pass mark (0.2 eV and 25%, with differences under 50% off and 85% right in sign). Trends between faces are barely tested. No measured case had a halogen, a precursor or a large ligand, or was on Mo or a compound.", "In all 26 whole reactions that were checked against tabulated enthalpies (of metal halides, carbonyls and RuO₄), all four methods put the way from the gaseous precursor to the film too far uphill, by a mean 1.6 to 1.9 eV a molecule (47% to 57% of the mean size). Their spread doesn't show this error, and how it's shared among the steps is unknown.", "A random 75 early fragments were searched again, about three times as hard and from another seed. In rev-vdW-DF2 that found a state over 0.1 eV lower (3% of a mean formation energy) in 6 of them, by at most 0.8 eV. The larger ones among them had had about 50 to 65 starts on PET-MAD, where later ones have 112."], "first_starts_that_became_something_else_on_PET-MAD": {"Hf(cyclo[C(CH3)CHCH(CH2)CHCH])(CH3O)(MeCp)*": 10, "Hf(cyclo[C(CH3)CH(CH2)CHCHCH])(CH3O)(MeCp)*": 6, "Hf(cyclo[C(CH2)(CH3)CHCHCHCH])(CH3O)(MeCp)*": 4, "Hf(CH3O)(MeCp)2* + CH2*": 1, "others": 4}, "formation_energy_eV": {"reaction": "Hf(solid) + 14 CH4(g) + H2O(g) → Hf(CH3O)(MeCp)2(CH2)* + 19.5 H2(g)", "rev-vdW-DF2": 9.47, "r²SCAN+rVV10": 10.38, "optB88-vdW": 8.89, "RPBE": 14.13, "range": "5.24 eV, 49% of their mean size (1.49 eV without RPBE)", "signs": "agree"}, "in_rev-vdW-DF2": {"bonded": "C to 1 Hf; O to 1 Hf", "bonds_to_the_slab_Å": {"C2–Hf(s)": [2.38], "O35–Hf(s)": [2.25]}, "own_bonds_Å": {"Hf1–C2": 2.15, "Hf1–C9": 2.62, "C5–C9": 1.49, "Hf1–C10": 2.57, "C9–C10": 1.42, "Hf1–C12": 2.52, "C10–C12": 1.42, "Hf1–C14": 2.5, "C12–C14": 1.41, "Hf1–C16": 2.53, "C9–C16": 1.42, "C14–C16": 1.43, "Hf1–C22": 2.63, "C18–C22": 1.49, "Hf1–C23": 2.55, "C22–C23": 1.43, "Hf1–C25": 2.51, "C23–C25": 1.42, "Hf1–C27": 2.5, "C25–C27": 1.42, "Hf1–C29": 2.57, "C22–C29": 1.42, "C27–C29": 1.42, "Hf1–O35": 2.16, "C31–O35": 1.43}, "bader_charge_e": -0.82, "bader_charges_e": {"Hf1": 2.1, "C2": -0.92, "C5": -0.01, "C9": -0.09, "C10": -0.14, "C12": -0.13, "C14": -0.16, "C16": -0.18, "C18": -0.02, "C22": -0.09, "C23": -0.15, "C25": -0.15, "C27": -0.17, "C29": -0.14, "C31": 0.47, "O35": -1.2}, "work_function_eV": {"clean": 2.87, "with_it": 2.42}, "d_band_centre_of_the_bonded_atoms_when_clean_eV": 1.44, "largest_move_of_a_slab_atom_Å": 0.22, "wavenumbers_cm-1": "39 45 57 65 71 80 103 123 148 156 165 172 208 216 226 230 237 250 261 268 277 292 317 324 335 342 362 366 443 494 560 587 598 602 605 633 639 654 716 740 762 775 794 804 815 840 843 861 888 928 932 954 968 987 1016 1023 1026 1034 1034 1041 1058 1069 1126 1136 1211 1221 1226 1239 1314 1324 1341 1358 1360 1381 1390 1399 1402 1405 1417 1424 1429 1446 1482 1483 1489 1493 2831 2842 2844 2909 2913 2925 2932 2965 2975 2979 2991 3073 3083 3121 3132 3145 3151 3162 3173", "poses_and_their_eV_above_it_on_the_structures_mesh": [["C to 1 Hf; O to 1 Hf", 0.0], ["C to 1 Hf; O to 1 Hf", 0.05]], "structure_Å": "Hf1 0.00 0.00 3.59; C2 1.77 0.39 2.44; H3 2.64 -0.29 2.52; H4 2.17 1.41 2.46; C5 -2.55 2.53 2.86; H6 -2.73 1.72 2.12; H7 -2.38 3.50 2.35; H8 -3.49 2.64 3.42; C9 -1.39 2.21 3.74; C10 -0.04 2.56 3.50; H11 0.32 3.09 2.61; C12 0.75 2.18 4.61; H13 1.82 2.34 4.72; C14 -0.11 1.56 5.55; H15 0.18 1.21 6.53; C16 -1.42 1.55 5.00; H17 -2.32 1.18 5.50; C18 2.22 -2.91 2.80; H19 1.75 -3.66 2.14; H20 3.02 -3.44 3.35; H21 2.74 -2.12 2.21; C22 1.21 -2.33 3.74; C23 1.50 -1.59 4.91; H24 2.49 -1.25 5.22; C25 0.30 -1.41 5.64; H26 0.21 -0.95 6.62; C27 -0.76 -2.00 4.89; H28 -1.80 -2.05 5.19; C29 -0.18 -2.56 3.72; H30 -0.73 -3.10 2.94; C31 -2.86 -0.82 2.83; H32 -3.72 -0.38 2.28; H33 -2.94 -0.48 3.88; H34 -2.95 -1.92 2.80; O35 -1.64 -0.39 2.24; Hf(s) 1.50 0.31 0.08; Hf(s) -1.58 -0.46 0.00"}, "run_times": ["a search for a fragment's poses with the learned potential PET-MAD (155 atoms): 1,832 s on 16 vCPUs (AMD EPYC).", "relaxations with a learned potential, and not DFT (155 atoms): 46 s on one shared H100.", "rev-vdW-DF2 relaxation of a slab, 5 runs (120 to 155 atoms): 125 to 1,659 s each on 16 vCPUs (AMD EPYC, Intel Xeon).", "a run of the DFT code that needed more memory, 2 runs (120 to 155 atoms): 319 to 345 s each on 16 vCPUs (AMD EPYC).", "rev-vdW-DF2 single point on a slab, with a search for lower electronic states, 2 runs (120 to 155 atoms): 1,062 to 1,102 s each on 32 vCPUs (Intel Xeon).", "r²SCAN+rVV10 single point on a slab, with a search for lower electronic states, 2 runs (120 to 155 atoms): 994 to 1,189 s each on 16 vCPUs (Intel Xeon).", "optB88-vdW single point on a slab, with a search for lower electronic states, 2 runs (120 to 155 atoms): 323 to 327 s each on 16 vCPUs (AMD EPYC, Intel Xeon).", "RPBE single point on a slab, with a search for lower electronic states, 2 runs (120 to 155 atoms): 174 to 226 s each on 16 vCPUs (AMD EPYC, Intel Xeon).", "rev-vdW-DF2 single point on a slab, with a search for lower electronic states (120 atoms): 122 s on 16 vCPUs (AMD EPYC).", "rev-vdW-DF2 force constants of an adsorbate by finite differences in the DFT code, 6 runs (155 atoms): 1,593 to 2,378 s each on 16 vCPUs (AMD EPYC, Intel Xeon)."]}